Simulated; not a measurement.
{"formula": "Sr3ScRhO6", "space_group": "R-3c", "property": "electric field gradients and quadrupole couplings", "method": {"name": "r²SCAN", "program": "dft", "known_error": "In our tests on 74 crystals, 83 quadrupole couplings of various elements lay typically 10% from the measured ones, and within 25% four times in five, though small ones can be far off."}, "notes": ["The gradients are for atoms at rest. Vzz is the tensor's principal value of largest size. A coupling is the size of eQVzz/h, for the isotope's tabulated quadrupole moment Q (Stone, IAEA, INDC(NDS)-0833, 2021).", "The remaining notes are on the crystal's structure and ground state.", "In our tests on compounds of Rh, Ir, Pd, Pt or Au with oxygen or a halogen, the gap in r²SCAN was typically 30 to 50% narrower than HSE06's, which may itself be too wide."], "structure": {"cell": {"a": 9.681, "c": 11.036}, "sites": [["Sr", "18e", 0.3695, 0, 0.25], ["Sc", "6a", 0, 0, 0.25], ["Rh", "6b", 0, 0, 0], ["O", "36f", 0.0206, 0.1733, 0.381]], "relaxed_in": "r²SCAN", "starting_structure": "a calculated one from the Materials Project"}, "values": {"sites": {"Sr": {"Vzz_1e21_V_per_m2": 4.4, "asymmetry": 0.36, "isotope": "87Sr", "quadrupole_coupling_size_MHz": 32.5, "highest_NQR_line_MHz": 5.35}, "Sc": {"Vzz_1e21_V_per_m2": -5.36, "asymmetry": 0.0, "Vzz_axis": "along c", "isotope": "45Sc", "quadrupole_coupling_size_MHz": 28.5, "highest_NQR_line_MHz": 6.11}, "Rh": {"Vzz_1e21_V_per_m2": 3.02, "asymmetry": 0.0}, "O": {"Vzz_1e21_V_per_m2": 7.24, "asymmetry": 0.13, "isotope": "17O", "quadrupole_coupling_size_MHz": 4.48, "highest_NQR_line_MHz": 1.34}}}, "ground_state": {"method": "r²SCAN", "program": "dft", "energy_above_hull_meV_per_atom": 0, "magnetic_order": "none"}, "run_times": {"this_property": ["r²SCAN single point with electric field gradients (22 atoms, 128 k-points): 17 s on 4 vCPUs (Intel Xeon)."]}}